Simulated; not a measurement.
{"formula": "Ca2Mg3Ag", "space_group": "P6_3/mmc", "property": "orbital make-up of the electronic states", "method": {"name": "r²SCAN, with Löwdin's projections of the states", "program": "our DFT code", "known_error": "In our tests on 61 crystals, our DFT code and VASP agreed within 0.05 eV on a centre and 1 point on a share nine times in ten, but another choice of orbitals often changes a share by 10 to 60% of itself, and typically moves a centre by 0.1 eV, or by 0.3 for an early metal's d and 0.7 for a metal's p."}, "notes": ["Our DFT code projects the states on free atoms' orbitals, made orthogonal by Löwdin's method, and our own script averages over energy, so counts and shares are approximate.", "A shell's centre is the mean energy of the middle 80% of its filled states, over all its element's atoms, and its marks are the means around their 10% and 90% points. Its count includes its share of the bonds, so a formally empty shell has one too.", "Energies are from the Fermi level, and states are counted down to −12 eV. A shell may have gaps between its marks, so its centre is a mean and needn't be a level. Weight in a distant band can pull a mark far out, and the centre too.", "Densities of states are of both spins, and are converged to about 5%, except beside narrow peaks and in dips. Those at the Fermi level are averaged over about 0.1 eV, so beside a steep edge they take in its tail.", "The empty d shell of Ca is projected on for the shares, and not for the counts.", "The d shell of Ca is wide enough to take in part of the neighbours' states, so its weight at the Fermi level can be too high."], "caution": "Some of these results are doubtful; see the notes after them.", "values": {"filled_shells": {"Ag 4d": {"electrons_per_atom": 9.9, "centre_eV": -4.88, "lower_mark_eV": -5.1, "upper_mark_eV": -4.7}}, "states_at_the_fermi_level_per_eV_per_atom": 0.66, "mean_states_per_eV_per_atom_in_ranges_from_the_fermi_level": {"−1.5 to 0 eV": 0.49, "−0.3 to 0 eV": 0.58, "0 to 0.3 eV": 0.67, "0 to 1.5 eV": 0.64}, "shares_at_the_fermi_level_percent": {"Ca 3d": 41, "Ag 4d": 1, "the rest": 59}, "states_at_the_fermi_level_per_eV_per_atom_of_its_element": {"Ca 3d": 0.8, "Ag 4d": 0.028}}, "structure": {"cell": {"a": 6.083, "c": 9.724}, "sites": [["Ca", "4f", "1/3", "2/3", 0.0588], ["Mg", "6h", 0.836, 0.672, 0.25], ["Ag", "2a", 0, 0, 0]], "relaxed_in": "r²SCAN", "starting_structure": "a calculated one from the Alexandria database"}, "ground_state": {"method": "r²SCAN", "program": "our DFT code", "energy_above_hull_meV_per_atom": 20, "magnetic_order": "none"}, "notes_on_the_results": {"notes": ["Within 1.5 eV of the Fermi level the density of states, per eV and atom and averaged over about 0.1 eV, is highest (0.95) at the upper end of that range. Within 1.5 eV of the Fermi level it is lowest (0.38) at the lower end of that range.", "The rest of the states lies in shells that aren't named, such as most elements' outer s, or in no orbital, as between the atoms. At the Fermi level it is so large that the named shells are a poor description. Most metals' empty p shells aren't projected on, so their neighbours' counts and shares take in part of that weight."]}, "run_times": {"this_property": ["Our DFT code, r²SCAN single point with density of states, 2 runs (12 atoms, 196 k-points, 1,183-point k-mesh for the density of states): 11 to 14 s each on 16 vCPUs (AMD EPYC).", "Of these, the runs added for the analysis of the shells (methods run: r²SCAN) used 3.7 vCPU-minutes.", "Of these, the runs added for the analysis of the Fermi level (methods run: r²SCAN) used 2.9 vCPU-minutes.", "A calculation may also rest on runs that weren't added for it."]}}